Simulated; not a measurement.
{"formula": "Ba2GeO4", "space_group": "P2_1/c", "property": "point defect", "of": {"defect": "N on O's site", "site": ["O", "4e", 0.231, 0.1826, 0.9269]}, "method": {"name": "HSE06 supercell at one k-point, with the atoms held where r²SCAN left them after a search in PBEsol, and corrected for its size", "program": "VASP 6.6.1, with our DFT code for the band gap and the permittivities, and pydefect 0.10.1 for the correction"}, "notes": ["The remaining notes are on the crystal's structure and ground state.", "The gap in r²SCAN is typically 20 to 30% too narrow, by our tests."], "caution": "Some of these results are doubtful; see the notes after them.", "values": {"host_band_gap_eV": 5.83, "stable_charges": null, "transition_levels": [{"charges": "+3/+2", "above_valence_band_eV": 1.08, "below_conduction_band_eV": 4.75}, {"charges": "+2/0", "above_valence_band_eV": null, "below_conduction_band_eV": null}, {"charges": "0/-1", "above_valence_band_eV": 2.5, "below_conduction_band_eV": 3.33}]}, "structure": {"cell": {"a": 6.01, "b": 7.61, "c": 11.832, "beta": 118.13}, "sites": [["Ba", "4e", 0.0355, -0.0012, 0.3028], ["Ba", "4e", 0.3192, 0.658, 0.5793], ["Ge", "4e", 0.336, 0.2209, 0.5805], ["O", "4e", 0.1459, 0.1805, 0.1399], ["O", "4e", 0.231, 0.1826, 0.9269], ["O", "4e", 0.299, 0.5074, 0.073], ["O", "4e", 0.3457, 0.7222, 0.3249]], "relaxed_in": "r²SCAN", "starting_structure": "a calculated one from the Alexandria database"}, "ground_state": {"method": "r²SCAN", "program": "our DFT code", "energy_above_hull_meV_per_atom": 0, "magnetic_order": "none"}, "notes_on_the_results": {"notes": ["Charges from +3 to −1 were calculated, in a supercell of 56 atoms whose images lie 9.7 Å apart. There, at one mean-value k-point, away from Γ, VASP relaxed 21 defect structures with PBEsol, and then, with r²SCAN, the best at each charge that the defect held. A relaxation stops, often at its first step in the second functional, once it is predicted to gain under 4 meV more in the first or 8 meV in the second, and that gain is counted. One that runs out of steps may have up to 50 meV left. The size correction (after Kumagai and Oba) uses a static permittivity of 13 to 21 by axis. Of three sites it is on the one that is lowest at a charge of −1, by 0.11 and 0.15 eV in PBEsol. Its other charges were started only there, and on another site its levels may differ. Of the four sites that O has, only three were calculated.", "VASP then ran HSE06 on five of the defect's structures and on the perfect cell, with the atoms held. Those are the states that were stable in r²SCAN or might become so, and the hybrid hasn't tested any other charge. The valence-band top is the perfect cell's highest level, moved by r²SCAN's step from its k-point to the true top, and the gap of 5.8 eV is HSE06's by our DFT code.", "The study in r²SCAN has these doubts. The closed shell at a charge of +1 came out unstable beside a stable open one, from whose structure it wasn't started. So a lower form or spin of it may have been missed, and its energy and levels aren't settled. The hybrid ran only on its structures, so a level beside a charge of +1 isn't settled here either.", "As the Fermi level rises through the gap, the defect's charge seems to go from +3 to +2, then 0, then −1. (+3/+2) lies 1.08 eV above the valence-band top and 4.75 eV below the conduction-band bottom. (+2/0) isn't settled, and came out 1.93 eV above the valence-band top and 3.89 eV below the conduction-band bottom. It takes more than one electron at once (negative U), and there the charge +1 lies 0.55 eV higher. (0/−1) lies 2.50 eV above the valence-band top and 3.33 eV below the conduction-band bottom.", "Counting from the valence-band top, the study from r²SCAN's energies, in the same gap, has (+3/+2) at 1.10 eV; (+2/0) at 1.77 eV; (0/−1) at 2.55 eV. Not all of that study's levels are settled.", "At a charge of −1, it has 1 Ge at 1.80 Å and 1 Ba at 2.68 Å, where O had 1 Ge at 1.78 Å and 1 Ba at 2.78 Å. At a charge of 0, with one unpaired electron and 82% of the atoms' spin on one N, it has 1 Ge at 1.86 Å, where O had 1 Ge at 1.78 Å. At a charge of +2, with one unpaired electron and 91% of the atoms' spin on one N and one O, it has 1 O at 1.33 Å and 1 Ge at 1.91 Å, where O had 1 Ge at 1.78 Å, and one O atom has moved 2.1 Å towards the defect's site. At a charge of +3, with two unpaired electrons and 86% of the atoms' spin on one N and one O, it has 1 O at 1.24 Å, where O had 1 Ge at 1.78 Å (of which 1 Ge is now 2.03 Å away), and one O atom has moved 2.0 Å towards the defect's site.", "No charge more positive than +3 was calculated, though it may reach one, so a level may be missing. Each charge's spin was chosen at a k-point that splits degenerate levels, and in PBEsol unless another came close there, so a higher one may be the true one. Only the nearest neighbours are listed, so longer bonds may be left out.", "HSE06 often makes so wide a gap too narrow, by a few tenths of an eV or, in the widest, by over 2 eV, so levels may lie further from one edge or both than is given, and one just inside the true gap may be missed."], "on_the_method": {"known_error": "Only two deep acceptors' levels were checked, which were 0.06 and 0.13 eV deeper than measured."}}, "run_times": {"this_property": ["Our DFT code, r²SCAN single point (28 atoms, 24 k-points): 15 s on 4 vCPUs (AMD EPYC).", "Our DFT code, HSE06 single point with band energies (28 atoms, 12 k-points, bands at 1 k-point): 2.2 min on 16 vCPUs (AMD EPYC).", "Our DFT code, r²SCAN single point with band energies (28 atoms, 40 k-points, bands at 4 k-points): 11 s on 16 vCPUs (AMD EPYC).", "Our DFT code, r²SCAN DFPT Γ-point phonons, permittivity and Born charges with their ground state (28 atoms, 24 k-points, further k-points of its own for the field's response): 2.0 min on 16 vCPUs (AMD EPYC).", "pydefect, finite-size charge corrections, 26 runs: 1 to 3 s each on 4 vCPUs, summing to 54 s.", "Its runs, timed or not, include those on the perfect crystal, and the semilocal search for the defect's structures."]}}